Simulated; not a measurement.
{"fragment": "SiCl2N(CH3)2", "formula": "SiC2H6NCl2", "face": "tetragonal WSi₂(112)", "about": "Part of a network of reactions for the thermal atomic layer deposition of WSi2 on itself. The slab was cut from the crystal at rev-vdW-DF2's lattice (a = 3.226, c = 7.858 Å), and is 8.4 Å thick, with its lowest 57% of atoms held and Si outermost. In rev-vdW-DF2 it had the lowest surface energy of 19 endings of 9 low-index faces that aren't polar, each in its smallest cell, at chemical potentials midway between those of the film's equilibria with its two neighbouring solids. In rev-vdW-DF2's tests of this slab with Cl, CO and an adatom, a finer k-mesh than the energies' moved an energy of adsorption by up to 0.005 eV (0.3%), a wider cell (where the site was the same) by 0.04 eV (2.4%), and more held layers by 0.09 eV (5.5%), where the percentages are of those energies' mean size. Its outer atoms shift off their symmetric places, in patterns that lie within 0.02 eV a cell of one another. The film is taken to be this form of the crystal, though it may grow in another, or be amorphous.", "method": "Plane-wave PAW DFT. rev-vdW-DF2 made the structures and vibrations, from starts that learned potentials proposed, and r²SCAN+rVV10, optB88-vdW and RPBE are single points on those structures. optB88-vdW is close kin to rev-vdW-DF2, so their agreement shows little, and RPBE has no dispersion, so it binds large fragments too weakly. A star marks what is adsorbed. Each fragment is alone in its cell on a clean face, where a film that grows is crowded and rough. Energies are electronic, with no zero-point energy unless they say so. The slab is W24Si60, with its lowest 48 atoms held, in a cell of 1.24 nm² by 25 Å, with a dipole correction. Its k-mesh is 2×2 shifted for structures and 3×3 for energies, which are extrapolated from a Gaussian smearing of 0.2 eV. Each energy had a search for lower electronic states. rev-vdW-DF2's also tested for a magnet, and the other methods have spin only where it found one. Free molecules and solids were relaxed in rev-vdW-DF2 too, in cells and meshes of their own, and each method has one cutoff for them and the slab. Atoms count as bonded within 1.22 times the sum of their covalent radii plus 0.1 Å, and hollows of different stacking aren't told apart. Wavenumbers are with the slab held still, so by the reduced mass the stretch of a bond to one of its atoms is too low, by up to about half where that atom is much the lighter.", "search": "The learned potential PET-MAD relaxed 112 starts, which were made by docking it at random sites. It then tried 96 changes to the lowest. Another learned potential relaxed 144 more starts. DFT relaxed 5 of the proposed structures.", "known_errors": ["Against 9 binding energies of H, O and small molecules on Ru, Rh and Ir, derived from measurements, the mean absolute error was 0.33 eV (29% of the mean size) in rev-vdW-DF2, 0.49 (43%) in r²SCAN+rVV10, 0.33 (29%) in optB88-vdW and 0.29 (25%) in RPBE. In rev-vdW-DF2, all of them were too strong. RPBE's error is mostly that of NH₃ and two alkanes, which it binds too weakly or not at all. In rev-vdW-DF2, 7 differences between them of over 0.2 eV (0.61 on average) were 25% off, and 100% had the right sign. So rev-vdW-DF2 missed our pass mark (0.2 eV and 25%, with differences under 50% off and 85% right in sign). Trends between faces are barely tested. No measured case had a halogen, a precursor or a large ligand, or was on Mo or a compound.", "A random 75 early fragments were searched again, about three times as hard and from another seed. In rev-vdW-DF2 that found a state over 0.1 eV lower (3% of a mean formation energy) in 6 of them, by at most 0.8 eV. The larger ones among them had had about 50 to 65 starts on PET-MAD, where later ones have 112."], "first_starts_that_became_something_else_on_PET-MAD": {"SiClN(CH3)2* + Cl*": 28, "SiN(CH3)2* + 2 Cl*": 1}, "formation_energy_eV": {"reaction": "2 CH4(g) + NH3(g) + SiH4(g) + 2 HCl(g) → SiCl2N(CH3)2* + 5.5 H2(g)", "rev-vdW-DF2": -2.03, "r²SCAN+rVV10": -2.03, "optB88-vdW": -2.09, "RPBE": 0.12, "range": "2.21 eV, 141% of their mean size (0.06 eV without RPBE)", "signs": "differ, but only by RPBE's"}, "in_rev-vdW-DF2": {"bonded": "N to 1 Si; Si to 1 Si and 1 W", "bonds_to_the_slab_Å": {"N5–Si(s)": [1.94], "Si10–W(s)": [2.51], "Si10–Si(s)": [2.64]}, "own_bonds_Å": {"C1–N5": 1.49, "N5–C6": 1.49, "N5–Si10": 1.92, "Si10–Cl11": 2.11, "Si10–Cl12": 2.13}, "bader_charge_e": -0.5, "bader_charges_e": {"C1": 0.27, "N5": -1.51, "C6": 0.29, "Si10": 1.73, "Cl11": -0.75, "Cl12": -0.73}, "work_function_eV": {"clean": 4.63, "with_it": 4.15}, "d_band_centre_of_the_bonded_atoms_when_clean_eV": -0.31, "largest_move_of_a_slab_atom_Å": 0.33, "poses_and_their_eV_above_it_on_the_structures_mesh": [["N to 1 Si; Si to 1 Si and 1 W", 0.0], ["N to 1 Si; Si to 2 Si and 1 W", 0.01], ["N to 1 Si; Si to 2 Si and 1 W", 0.03]], "structure_Å": "C1 0.00 0.00 2.41; H2 0.24 0.27 3.44; H3 0.92 0.04 1.80; H4 -0.41 -1.02 2.37; N5 -1.02 0.95 1.87; C6 -2.25 0.85 2.70; H7 -3.02 1.53 2.31; H8 -2.63 -0.18 2.65; H9 -2.02 1.12 3.74; Si10 -0.28 2.66 1.41; Cl11 -1.66 3.92 2.38; Cl12 1.35 2.86 2.78; Si(s) -1.27 0.69 -0.03; W(s) 0.07 2.61 -1.07"}, "run_times": ["a search for a fragment's poses with the learned potential PET-MAD (96 atoms): 710 s on 16 vCPUs (AMD EPYC).", "relaxations with a learned potential, and not DFT (96 atoms): 28 s on one shared H100.", "rev-vdW-DF2 relaxation of a slab, 6 runs (84 to 96 atoms): 26 to 402 s each on 16 vCPUs (AMD EPYC, Intel Xeon).", "rev-vdW-DF2 single point on a slab, with a search for lower electronic states, 4 runs (84 to 96 atoms): 16 to 795 s each on 16 vCPUs (AMD EPYC, Intel Xeon).", "r²SCAN+rVV10 single point on a slab, with a search for lower electronic states, 2 runs (84 to 96 atoms): 82 to 231 s each on 16 vCPUs (AMD EPYC, Intel Xeon).", "optB88-vdW single point on a slab, with a search for lower electronic states, 2 runs (84 to 96 atoms): 29 to 36 s each on 16 vCPUs (AMD EPYC).", "RPBE single point on a slab, with a search for lower electronic states, 2 runs (84 to 96 atoms): 19 to 59 s each on 16 vCPUs (AMD EPYC, Intel Xeon).", "rev-vdW-DF2 force constants of an adsorbate by finite differences in the DFT code, 2 runs (96 atoms): 618 to 1,473 s each on 16 vCPUs (AMD EPYC, Intel Xeon)."]}